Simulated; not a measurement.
{"formula": "Ba4Sr3Ca", "space_group": "C2/m", "property": "plasma frequency and Fermi velocity", "method": {"name": "r²SCAN", "program": "The DFT code and BoltzTraP2 26.3.1", "known_error": "In our tests on 28 metals, its plasma frequencies missed the measured ones by 13% in the median and were mostly too high, most of all in the magnets Fe and FeSn, at 1.7 and 2.6 times the measured."}, "notes": ["BoltzTraP2 interpolated the bands from 854 irreducible k-points. The sums over the Fermi surface are at 300 K, without spin–orbit coupling. The plasma frequency is Drude's, unscreened. All electrons are taken to have one mean free path λ, which isn't calculated. Correlations that make electrons heavier are left out.", "These are the figures of the magnetic order that is given, and can change much with that order."], "caution": "The crystal's structure or ground state is in some doubt; see the notes after the results.", "values": {"plasma_frequency_eV": 0.56, "rms_fermi_velocity_1e5_m_per_s": 1.38, "resistivity_times_mean_free_path_1e-16_ohm_m2": 232, "lowest_plasma_frequency_eV": 0.44, "highest_plasma_frequency_eV": 0.62, "resistivity_times_mean_free_path_along_best_axis_1e-16_ohm_m2": 191, "resistivity_times_mean_free_path_along_worst_axis_1e-16_ohm_m2": 379}, "structure": {"cell": {"a": 29.521, "b": 4.439, "c": 7.623, "beta": 105.03}, "sites": [["Ba", "4i", 0.2515, 0, 0.2518], ["Ba", "4i", 0.3794, 0, 0.0416], ["Sr", "2a", 0, 0, 0], ["Sr", "4i", 0.1178, 0, 0.4582], ["Ca", "2d", 0, 0.5, 0.5]], "relaxed_in": "r²SCAN", "starting_structure": "a calculated one from the Alexandria database"}, "ground_state": {"method": "r²SCAN", "program": "dft", "energy_above_hull_meV_per_atom": 6, "magnetic_order": "antiferromagnetic"}, "notes_on_the_results": {"notes": ["The plasma frequency is 0.62 eV at 5° from c, 0.60 along b and 0.44 at 5° from the normal to the bc plane, with a root mean square of 0.56. On their own k-mesh, these sums have 0.38 states per eV and atom at the Fermi level.", "The resistivity times λ is 191 × 10⁻¹⁶ Ω m² at 2° from c, 199 along b and 379 at 2° from the normal to the bc plane, with a harmonic mean of 232.", "The remaining notes are on the crystal's structure and ground state.", "DFT often gives a metal weak moments that the real one lacks, so this one's may not be real."]}, "run_times": {"this_property": ["r²SCAN single point with band energies, 7 runs (8 atoms, 192 k-points, spin-polarised): from 1.7 min (bands at 59 k-points) to 3.2 min (bands at 854 k-points) on 16 vCPUs (AMD EPYC), summing to 17 min.", "BoltzTraP2, band interpolation and Boltzmann transport, 4 runs (8 atoms): from 3 s (16 bands, 59 irreducible k-points) to 7 s (18 bands, 854 irreducible k-points) on 4 vCPUs (AMD EPYC), summing to 17 s.", "Together these used 4.5 vCPU-hours."]}}